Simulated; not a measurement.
{"material": "amorphous Si₈₃B₁₁P₆ oxide", "family": "silicate glasses and oxynitrides", "design": {"base": "Si", "second": "B", "second_percent": 11, "third": "P", "third_percent": 6, "fourth": null, "fourth_percent": 0, "nitrogen": 0}, "nominal_atomic_percent": {"B": 3.7, "O": 66.39, "P": 2.02, "Si": 27.9}, "method": "The learned potential PET-MAD-S 1.6 cooled 6 melts of about 101 atoms (starting temperature 4300 to 4500 K) at 120 K/ps, with its pressure corrected to DFT's, to 45% of their starting temperature, and then to 300 K in a few ps. r²SCAN+rVV10 then relaxed each glass's atoms and volume at 0 K. Springs kept the hot anions from pairing. So fast a quench leaves more disorder than a real glass has, and the composition may really crystallise or unmix. VASP then calculated the cells in r²SCAN+rVV10 at one k-point, without spin. A cell counts as relaxed if no force is over 0.15 eV/Å. A learned potential proposes how the ions follow a strain or a field, and directions in which it slides are pinned. That can leave one cell's modulus a fifth too high. The moduli are Voigt's averages, an upper bound. Neighbours are counted within 1.32 times the cation's usual distance to its three nearest anions, and their means are over the cations. The mean bond length averages each kind of bond's median. The formation energy is from the elements' crystals and molecules, whose runs had their own cutoff and k-meshes, with no correction. The electrons' responses are plain r²SCAN's. The spectrum is of independent electrons on a finer mesh, with the empty bands raised by HSE06's shift. Tauc's line is fitted where α is 30,000 to 200,000 per cm, and no gap is given where it ends well below the cells' lowest transitions. The index is at 633 nm, from ε∞ in a finite field, with that spectrum's dispersion.", "check_against_measurements": {"summary": "Against measurements on dense films and bulk glasses of oxides and oxynitrides, this method's mean error, and its root-mean-square error in a change, were: density 1% low and 5% (45 cases); Young's modulus 18% low and 21% (29 cases); index 1% high and 3% (34 cases); dielectric constant κ 3% low and 37% (76 cases); Tauc gap 13% low and 23% (31 cases, and 1 with no value). Over amorphous materials of all sorts, they were 1% high and 2% for 50 bond lengths, and 1% high and 13% for 53 coordination numbers. No formation energy or thermal conductivity was compared.", "properties": {"density": {"bar": "met", "least_change_taken_as_resolved": "12%"}, "Young's modulus": {"bar": "missed, with an error in a change of 21% (23% among films), against a bar of 11% and 64% for predicting no change", "least_change_taken_as_resolved": "26%"}, "refractive index": {"bar": "missed, with an error in a change of 4.1% among films, against a bar of 3.5% and 19% for predicting no change", "least_change_taken_as_resolved": "7%"}, "dielectric constant κ": {"bar": "missed, with an error in a change of 37% (45% among films), against a bar of 15% and 90% for predicting no change", "least_change_taken_as_resolved": "57%"}, "Tauc gap": {"bar": "missed, with an error in a change of 23%, against a bar of 9% and 39% for predicting no change", "least_change_taken_as_resolved": "26%"}, "mean bond length": {"bar": "missed, with an error in a change of 2.7% among films, against a bar of 2% and 22% for predicting no change", "least_change_taken_as_resolved": "4%"}, "mean coordination number": {"bar": "missed, with an error in a change of 13% (15% among films), against a bar of 10% and 69% for predicting no change", "least_change_taken_as_resolved": "17%"}}}, "density_g_per_cm3": {"mean": 2.194, "standard_error": 0.03, "cells": 6}, "youngs_modulus_gpa": {"mean": 57.888, "standard_error": 4.029, "cells": 6}, "refractive_index": {"mean": 1.46, "standard_error": 0.008, "cells": 4}, "static_dielectric_constant": {"mean": 3.754, "standard_error": 0.078, "cells": 4}, "tauc_gap_ev": {"mean": 8.071, "standard_error": 0.183, "cells": 4}, "mean_coordination": {"mean": 3.892, "standard_error": 0.014, "cells": 6}, "mean_bond_length_angstrom": {"mean": 1.596, "standard_error": 0.003, "cells": 6}, "formation_energy_ev_per_atom": {"mean": -2.868, "standard_error": 0.008, "cells": 6}, "reuss_lower_bound_on_youngs_modulus_gpa": 44.981, "neighbours": {"B": {"O": {"number": 3.045, "median_distance_angstrom": 1.367}}, "O": {"B": {"number": 0.167, "median_distance_angstrom": 1.367}, "P": {"number": 0.117, "median_distance_angstrom": 1.558}, "Si": {"number": 1.686, "median_distance_angstrom": 1.621}}, "P": {"O": {"number": 3.917, "median_distance_angstrom": 1.558}}, "Si": {"O": {"number": 4.0, "median_distance_angstrom": 1.621}}}, "spectrum": {"note": "Near and below the gap it includes the defect states that so fast a quench leaves.", "photon_energy_ev": [7.1, 7.6, 8.1, 8.6, 9.1, 9.6, 10.1, 10.6, 11.1], "epsilon_2": [0.002, 0.014, 0.042, 0.103, 0.243, 0.549, 0.934, 1.281, 1.599]}, "notes_on_the_results": {"remarks": ["HSE06's highest filled and lowest empty levels at Γ, which may be a defect's, lie 6.87, 6.91, 6.68, 6.85 eV apart in the cells. It puts the six levels on each side of the gap 1.14 eV further apart, on average, than r²SCAN does.", "Tauc's line is fitted to the cells' mean r²SCAN spectrum of independent electrons, raised by that much, where α is 30,000 to 200,000 cm⁻¹. α first reaches 10,000 cm⁻¹ at 8.10 eV and 100,000 cm⁻¹ at 9.40 eV.", "The cells' own indices are 1.454, 1.482, 1.442, 1.463, and those cells' mean density is 2.177 g/cm³."]}, "run_times": ["melt and quench on the learned potential PET-MAD-S 1.6 (with VASP's single points, to correct its pressure), 6 runs (99 to 101 atoms): 5,844 to 6,257 s each on 4 vCPUs (AMD EPYC).", "r²SCAN+rVV10 relaxation in VASP, 6 runs (99 to 101 atoms): 256 to 449 s each on 16 vCPUs (AMD EPYC, Intel Xeon).", "r²SCAN response to a field in VASP, 4 runs (101 atoms): 1,141 to 1,500 s each on 16 vCPUs (AMD EPYC).", "r²SCAN response to a field in VASP (again, by damped steps, as the Born charges had missed their sum rule), 4 runs (101 atoms): 1,635 to 6,143 s each on 16 vCPUs (AMD EPYC).", "r²SCAN+rVV10 force constants in VASP, 4 runs (101 atoms): 391 to 1,059 s each on 16 vCPUs (AMD EPYC, Intel Xeon).", "r²SCAN+rVV10 elastic constants in VASP, 6 runs (99 to 101 atoms): 645 to 1,046 s each on 16 vCPUs (AMD EPYC, Intel Xeon).", "HSE06 levels in VASP, 4 runs (101 atoms): 145 to 308 s each on 16 vCPUs (AMD EPYC, Intel Xeon).", "r²SCAN optical spectrum in VASP, 4 runs (101 atoms): 370 to 1,169 s each on 16 vCPUs (AMD EPYC, Intel Xeon)."]}